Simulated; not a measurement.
{"material": "KNa2", "space_group": "P6_3/mmc (194)", "method": "Plane-wave PAW DFT in our DFT code, on a perfect, fully ordered crystal, which may really be disordered, or stable only at another pressure or temperature. The main method, r²SCAN, relaxed it at 0 K within its space group, and searched its primitive cell for a lower electronic or magnetic state. Its Fermi surface is in r²SCAN, PBEsol, LAK (the meta-GGA of Lebeda, Aschebrock and Kümmel) and HSE06, all from that structure and any moments, with no further search. Spin–orbit coupling is left out unless it's named. The interpolated bands were cut into sheets at a row of energies, for a thermal mean at 295 K, and Chambers's formula was summed over the electrons' semiclassical orbits on them, without magnetic breakdown. Except in any section on phonons, the scattering isn't calculated. Every state is assumed to have either the same mean free path λ or the same relaxation time, whose size then cancels from the weak-field Hall coefficient. In r²SCAN, PBEsol, LAK and HSE06 the sheets are the program's coarser ones, since the run with the usual ones failed. The Hall tensors for assumed scattering in r²SCAN, PBEsol, LAK and HSE06, at 295 K, and any bands' parts of them, come instead from further runs, in which our own code summed the weak-field limit of Chambers's formula over the sheets' triangles, with no orbits. Those sheets were cut at the usual accuracy, though in PBEsol, LAK and HSE06 without the program's optional refinement.", "definitions": "The Hall tensor R is that of E = (R B) × J, and is negative for electrons. Its mean is a third of its trace. The Hall density is 1/|eR|, from that mean, and counts the carriers only for a single round pocket. ρλ is the resistivity times an equal path, and its mean is that of the mean conductivity. The Hall mobility is the size of the mean R over the mean resistivity, so in an anisotropic metal it mixes directions. It's left out where the anisotropy is extreme, or puts it above the mobility for every choice of axes. The ballistic conductance is per area of the named plane. x lies along a, y in the plane of a and b, and z at right angles to both.", "tests": "Our tests, as shares of a Hall tensor's largest component (or of 0.5e-10 m³/C, if that is more), for assumed scattering: in the main method, finer meshes and sheets moved about 4,000 metals' tensors at 0 K by a median 0.3%, about one in 100 by over 10%, and the worst by 56%. Our own sum over the triangles stands in for the orbits where the usual sheets failed, where ρλ differs over tenfold between directions, or where the tensors at 0 and 295 K lie very far apart. In PBEsol, VASP with BoltzTraP2 repeated 131 cells of up to 8 atoms within a median 2.5% for equal paths and 5% for equal times, though a tenth were over about 20% off, and the worst 73%. The finer settings moved the mean transverse magnetoresistance at 100 T nm by a median 0.3% of itself and up to 20%, where it's over 0.001%. HSE06's k-mesh is twice as coarse as the others', and neither it nor the phonons' meshes were tested.", "lab_check": "Our Hall coefficients missed their lab check, which was fixed beforehand for equal paths. In 15 nonmagnetic compounds at room temperature, two of them silicides and none an aluminide, the main method's differed from the measured ones by a median 59%, with one sign wrong, and 5 of 14 elements' signs were wrong too. For equal times the compounds' differed by 57%, with no sign wrong. With the phonons' own scattering they differed by 39%, with no sign wrong, in the 14 that gave a value. Most of the measurements are of films or were read off figures, and three doubtful ones were left out. Other studies of three of our worst misses, which we looked for only afterwards, differ from those used by up to tenfold and lie nearer to ours, so these figures may overstate our errors up to twofold.", "series": ["Crystals in P6_3/mmc with 2+6 Na and 4 X in the primitive cell: Hall coefficients", "Crystals in P6_3/mmc with 4 K and 2+6 X in the primitive cell: Hall coefficients"], "doubts": ["Some of these results are doubtful; see the notes after them."], "with_the_phonons'_scattering": "Its phonons weren't calculated, so its stability is unchecked too.", "Hall_coefficient_at_295_K_for_assumed_scattering_1e-10_m3_C": {"r²SCAN": {"equal_mean_free_paths": {"field along a": -3.69, "field along c": -1.97, "mean": -3.12}, "equal_relaxation_times": {"field along a": -3.13, "field along c": -2.07, "mean": -2.77}}, "PBEsol": {"equal_mean_free_paths": {"field along a": -4.12, "field along c": -2.32, "mean": -3.52}, "equal_relaxation_times": {"field along a": -4.03, "field along c": -2.77, "mean": -3.61}}, "LAK": {"equal_mean_free_paths": {"field along a": -3.86, "field along c": -1.97, "mean": -3.23}, "equal_relaxation_times": {"field along a": -3.33, "field along c": -2.21, "mean": -2.95}}, "HSE06": {"equal_mean_free_paths": {"field along a": -4.02, "field along c": -2.25, "mean": -3.43}, "equal_relaxation_times": {"field along a": -3.65, "field along c": -2.55, "mean": -3.29}}}, "its_mean_for_equal_paths": {"sign": "All 4 methods with a value have it negative, though they share that assumption.", "range_across_methods_1e-10_m3_C": 0.4, "as_percent_of_their_mean_size": 12.0}, "from_that_mean": {"r²SCAN": {"sign": "as of electrons", "Hall_density_1e22_per_cm3": 2.0, "Hall_density_per_atom": 0.989, "Hall_mobility_for_each_nm_of_path_cm2_V_s": 1.35}, "PBEsol": {"sign": "as of electrons", "Hall_density_1e22_per_cm3": 1.77, "Hall_density_per_atom": 0.876, "Hall_mobility_for_each_nm_of_path_cm2_V_s": 1.53}, "LAK": {"sign": "as of electrons", "Hall_density_1e22_per_cm3": 1.93, "Hall_density_per_atom": 0.953, "Hall_mobility_for_each_nm_of_path_cm2_V_s": 1.39}, "HSE06": {"sign": "as of electrons", "Hall_density_1e22_per_cm3": 1.82, "Hall_density_per_atom": 0.898, "Hall_mobility_for_each_nm_of_path_cm2_V_s": 1.48}}, "by_band_in_r²SCAN_for_equal_paths": {"about": "The bands near the Fermi level, upwards in energy, but for those with next to no part. Two that a screw axis sticks together on a face of the zone count as one.", "bands": [{"percent_of_the_conductivity": 5.0, "part_of_the_mean_Hall_coefficient_1e-10_m3_C": 1.19}, {"percent_of_the_conductivity": 40.8, "part_of_the_mean_Hall_coefficient_1e-10_m3_C": 4.33}, {"percent_of_the_conductivity": 53.6, "part_of_the_mean_Hall_coefficient_1e-10_m3_C": -8.16}, {"percent_of_the_conductivity": 0.5, "part_of_the_mean_Hall_coefficient_1e-10_m3_C": -0.472}]}, "magnetoresistance": {"about": "The rise of the resistivity in a field, in % and to no finer than 0.001, for equal paths. It depends only on the field times the path. A mean is over fields and currents along x, y and z. These values have no lab check.", "transverse_mean": {"r²SCAN": {"100 T nm": 4.8, "1000 T nm": 91.0}, "PBEsol": {"100 T nm": 4.8, "1000 T nm": 91.0}, "LAK": {"100 T nm": 4.8, "1000 T nm": 91.0}, "HSE06": {"100 T nm": 4.7, "1000 T nm": 91.0}}, "longitudinal_mean": {"r²SCAN": {"100 T nm": 2.5, "1000 T nm": 34.0}, "PBEsol": {"100 T nm": 2.4, "1000 T nm": 33.0}, "LAK": {"100 T nm": 2.4, "1000 T nm": 33.0}, "HSE06": {"100 T nm": 2.4, "1000 T nm": 33.0}}, "in_r²SCAN_at_100_T_nm": {"field along x": {"current along x": 2.4, "current along y": 4.3, "current along z": 6.1}, "field along y": {"current along x": 4.2, "current along y": 2.5, "current along z": 6.1}, "field along z": {"current along x": 4.1, "current along y": 4.1, "current along z": 2.5}}}, "Fermi_surface": {"r²SCAN": {"rho_lambda_1e-16_ohm_m2": {"along a": 23.3, "along c": 22.5, "mean": 23.0}, "mean_speed_1e5_m_s": 7.53, "ballistic_conductance_1e15_S_m2": {"(0001)": 0.314, "(10-10)": 0.314, "(11-20)": 0.315, "(10-11)": 0.33}}, "PBEsol": {"rho_lambda_1e-16_ohm_m2": {"along a": 23.3, "along c": 22.4, "mean": 23.0}, "mean_speed_1e5_m_s": 7.14, "ballistic_conductance_1e15_S_m2": {"(0001)": 0.316, "(10-10)": 0.315, "(11-20)": 0.316, "(10-11)": 0.331}}, "LAK": {"rho_lambda_1e-16_ohm_m2": {"along a": 23.4, "along c": 22.7, "mean": 23.2}, "mean_speed_1e5_m_s": 7.66, "ballistic_conductance_1e15_S_m2": {"(0001)": 0.311, "(10-10)": 0.312, "(11-20)": 0.313, "(10-11)": 0.328}}, "HSE06": {"rho_lambda_1e-16_ohm_m2": {"along a": 23.3, "along c": 22.7, "mean": 23.1}, "mean_speed_1e5_m_s": 8.1, "ballistic_conductance_1e15_S_m2": {"(0001)": 0.311, "(10-10)": 0.313, "(11-20)": 0.315, "(10-11)": 0.329}}}, "at_0_K": {"Hall_coefficient_1e-10_m3_C": {"r²SCAN": {"equal_mean_free_paths": {"field along a": -3.99, "field along c": -2.67, "mean": -3.55}, "equal_relaxation_times": {"field along a": -3.23, "field along c": -2.22, "mean": -2.89}}}, "largest_change_of_a_component_with_finer_meshes_and_sheets_in_r²SCAN": {"equal_mean_free_paths": {"1e-10_m3_C": 0.024, "percent_of_the_largest_component": 0.6}, "equal_relaxation_times": {"1e-10_m3_C": 0.009, "percent_of_the_largest_component": 0.3}}}, "copper_calculated_likewise": {"Hall_coefficient_at_295_K_1e-10_m3_C": {"with_the_phonons'_scattering": {"r²SCAN": -0.399, "PBEsol": -0.389, "RPBE": -0.477}, "equal_mean_free_paths": {"r²SCAN": -0.357, "PBEsol": -0.358, "LAK": -0.35, "HSE06": -0.375}, "equal_relaxation_times": {"r²SCAN": -0.452, "PBEsol": -0.453, "LAK": -0.444, "HSE06": -0.472}}, "transverse_magnetoresistance_at_100_T_nm_percent": {"r²SCAN": 0.027, "PBEsol": 0.027, "LAK": 0.027, "HSE06": 0.028}}, "structure_in_r²SCAN": {"conventional_cell": {"lengths_A": [7.48, 7.48, 12.2238], "angles_deg": [90.0, 90.0, 120.0]}, "primitive_vectors_A": [[7.48, 0.0, 0.0], [-3.74, 6.4778, 0.0], [0.0, 0.0, 12.2238]], "fractional_sites": [["K", 0.3333, 0.6667, 0.0624], ["K", 0.6667, 0.3333, 0.5624], ["K", 0.6667, 0.3333, 0.9376], ["K", 0.3333, 0.6667, 0.4376], ["Na", 0.0, 0.0, 0.0], ["Na", 0.0, 0.0, 0.5], ["Na", 0.8326, 0.6652, 0.25], ["Na", 0.3348, 0.1674, 0.25], ["Na", 0.8326, 0.1674, 0.25], ["Na", 0.1674, 0.3348, 0.75], ["Na", 0.6652, 0.8326, 0.75], ["Na", 0.1674, 0.8326, 0.75]]}, "notes_on_the_results": {"doubts": ["In r²SCAN the search couldn't confirm that it has no lower, magnetic state.", "In HSE06 the program warned of a possible lower state, with a gap or unpaired spins, though true metals can get that warning too. None was searched for.", "In r²SCAN its bands' parts of the mean Hall coefficient for equal paths nearly cancel, so unequal scattering could change even its sign."]}, "run_times": ["r²SCAN relaxation of the crystal, with a search for lower electronic states, in our DFT code (12 atoms): 2,010 s on 32 vCPUs (AMD EPYC 9755).", "r²SCAN Fermi sheets at 295 K, with their orbits in a magnetic field, in our DFT code, in which at least one calculation stopped for want of memory: 83 s on 16 vCPUs (Intel Xeon).", "r²SCAN Fermi sheets at 295 K, with their orbits in a magnetic field, in our DFT code (12 atoms): 74 s on 16 vCPUs (Intel Xeon).", "r²SCAN Fermi sheets at 0 K, with their orbits in a magnetic field, in our DFT code, 2 runs (12 atoms): 29 to 80 s each on 16 vCPUs (AMD EPYC, Intel Xeon).", "PBEsol Fermi sheets at 295 K, with their orbits in a magnetic field, in our DFT code, in which at least one calculation stopped for want of memory: 105 s on 16 vCPUs (Intel Xeon).", "PBEsol Fermi sheets at 295 K, with their orbits in a magnetic field, in our DFT code (12 atoms): 54 s on 16 vCPUs (AMD EPYC).", "LAK Fermi sheets at 295 K, with their orbits in a magnetic field, in our DFT code, in which at least one calculation stopped for want of memory: 49 s on 16 vCPUs (Intel Xeon).", "LAK Fermi sheets at 295 K, with their orbits in a magnetic field, in our DFT code (12 atoms): 52 s on 16 vCPUs (AMD EPYC).", "HSE06 Fermi sheets at 295 K, with their orbits in a magnetic field, in our DFT code, in which at least one calculation stopped for want of memory: 139 s on 16 vCPUs (Intel Xeon).", "HSE06 Fermi sheets at 295 K, with their orbits in a magnetic field, in our DFT code (12 atoms): 103 s on 16 vCPUs (Intel Xeon).", "r²SCAN Fermi sheets at 295 K, for the sum over their triangles, in our DFT code (12 atoms): 300 s on 16 vCPUs (AMD EPYC 9755).", "PBEsol Fermi sheets at 295 K, for the sum over their triangles, in our DFT code (12 atoms): 31 s on 16 vCPUs (Intel Xeon).", "LAK Fermi sheets at 295 K, for the sum over their triangles, in our DFT code (12 atoms): 65 s on 16 vCPUs (Intel Xeon).", "HSE06 Fermi sheets at 295 K, for the sum over their triangles, in our DFT code (12 atoms): 69 s on 16 vCPUs (Intel Xeon)."]}